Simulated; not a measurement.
{"formula": "ZrTi2V", "space_group": "P4/mmm", "property": "electric field gradients and quadrupole couplings", "method": {"name": "r²SCAN", "program": "dft", "known_error": "In our tests on 74 crystals, none a known magnet or with a U, 83 quadrupole couplings lay typically 10% from the measured ones, but small ones can be far off, and in four salts with nearly degenerate d orbitals Fe's Mössbauer splittings were mostly 1.6 to 3 times too large."}, "notes": ["The gradients are for atoms at rest. Vzz is the tensor's principal value of largest size. A coupling is the size of eQVzz/h, for the isotope's tabulated quadrupole moment Q (Stone, IAEA, INDC(NDS)-0833, 2021).", "The gradients are those of the magnetic state, whose order, uneven filling of the orbitals or slight distortion can give a site a gradient or an asymmetry that the structure's symmetry forbids. Where it makes a site's atoms differ, the largest is given. An NQR line leaves out the hyperfine field of that order, which would split it.", "The remaining notes are on the crystal's structure and ground state.", "A non-collinear magnetic order, of which none was calculated, may be lower.", "r²SCAN can give a metal moments that are too large, or that the real one lacks, and can choose the wrong order."], "caution": "Some of these results are doubtful; see the notes after them.", "values": {"sites": {"Zr": {"Vzz_1e21_V_per_m2": -5.74, "asymmetry": 0.0, "isotope": "91Zr", "quadrupole_coupling_size_MHz": 24.4, "highest_NQR_line_MHz": 7.33}, "Ti": {"Vzz_1e21_V_per_m2": 1.25, "asymmetry": 0.0, "isotope": "49Ti", "quadrupole_coupling_size_MHz": 7.44, "highest_NQR_line_MHz": 1.59}, "V": {"Vzz_1e21_V_per_m2": 1.38, "asymmetry": 0.0, "Vzz_axis": "along c", "isotope": "51V", "quadrupole_coupling_size_MHz": 1.74, "highest_NQR_line_MHz": 0.373}}}, "structure": {"cell": {"a": 3.185, "c": 7.193}, "sites": [["Zr", "1a", 0, 0, 0], ["Ti", "2h", 0.5, 0.5, 0.2798], ["V", "1b", 0, 0, 0.5]], "relaxed_in": "r²SCAN", "starting_structure": "a calculated one from the Alexandria database"}, "ground_state": {"method": "r²SCAN", "program": "dft", "energy_above_hull_meV_per_atom": 32, "magnetic_order": "antiferromagnetic"}, "notes_on_the_results": {"notes": ["By Löwdin's projections, V's d orbitals hold 3.89 electrons, and dxy + dx²−y² − (dxz + dyz)/2 − dz² is −0.03, with z along the axis of Vzz. These counts move charge from anions to cations, so they compare only between sites with like neighbours, and to about 0.03 electron. A positive imbalance makes Vzz more positive, but uneven p orbitals, which aren't counted, often outweigh it.", "At Zr and Ti, a coarser mesh of k-points may change the gradient by up to a quarter, or by 0.04 × 10²¹ V/m² where it is small."]}, "run_times": {"this_property": ["r²SCAN single point with electric field gradients, 2 runs (8 atoms, spin-polarised): 16 s (1,176 k-points) and 33 s (2,592 k-points) on 16 vCPUs (AMD EPYC).", "r²SCAN single point (8 atoms, 2,048 k-points, spin-polarised): 29 s on 16 vCPUs (AMD EPYC).", "Together these used 21 vCPU-minutes."]}}